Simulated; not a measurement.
{"formula": "SrLaRhO4", "space_group": "I4mm", "property": "optical response and colour of a metal", "method": {"name": "r²SCAN", "program": "dft", "known_error": "In our tests on 21 metals, its reflectance near 633 nm missed the measured one by 4 percentage points in the median, but by 19 to 28 in copper, TiN and AuAl₂, and in an earlier test by 38 in VN."}, "notes": ["The spectrum is that of independent particles, without local fields or spin–orbit coupling. The free electrons' damping isn't calculated, but taken as 0.1 eV. The transitions between bands are smeared by 0.1 eV, and their lifetimes, which would smooth peaks and dips, are left out.", "A reflectance is a flat surface's at normal incidence, and the colour is that of its mirror reflection in daylight. They and ε are means over polarisations. The film is free-standing and has that mean ε, and the sunlight is AM1.5G. The sphere is far smaller than the wavelength, and a value for a range is a mean over photon energy. The dip is the lowest clear local minimum from 390 to 750 nm, and its place is only rough."], "caution": "Some of these results are doubtful; see the notes after them.", "values": {"unscreened_plasma_energy_of_free_electrons_eV": null, "polarisation_of_plasmon_and_onset": "none, as they are those of the mean ε", "lowest_plasmon_eV": null, "interband_onset_eV": 1.53, "reflectance_percent": {"450 nm": 20, "550 nm": 23, "633 nm": 24, "650 nm": 24}, "permittivity_at_633_nm": {"ε1": 7.9, "ε2": 2.4}, "dip_in_reflectance": {"wavelength_nm": 410, "reflectance_percent": 16}, "interband_ε2": {"0.5 eV": 0.04, "0.75 eV": 0.0, "1 eV": 0.01, "1.25 eV": 0.3, "1.5 eV": 0.89, "2 eV": 2.6, "3 eV": 1.4, "5 eV": 4.0}, "colour_CIELAB": {"L*": 55, "a*": 4, "b*": 6, "C*": 7}, "sunlight_absorbed_by_an_opaque_piece_percent": 79, "daylight_through_a_10_nm_film_percent": 69, "width_of_hyperbolic_range_eV": 0.0, "absorption_of_a_small_sphere_in_water_um2_per_um3": {"400 to 700 nm": 6.6, "700 to 1350 nm": 0.75}, "mean_interband_ε2_from_800_to_2500_nm": 0.21}, "structure": {"cell": {"a": 3.961, "c": 12.389}, "sites": [["Sr", "2a", 0, 0, 0], ["La", "2a", 0, 0, 0.2807], ["Rh", "2a", 0, 0, 0.6345], ["O", "2a", 0, 0, 0.4679], ["O", "2a", 0, 0, 0.8048], ["O", "4b", 0, 0.5, 0.152]], "relaxed_in": "r²SCAN", "starting_structure": "a calculated one from the Alexandria database"}, "ground_state": {"method": "r²SCAN", "program": "dft", "energy_above_hull_meV_per_atom": 30, "magnetic_order": "none"}, "notes_on_the_results": {"notes": ["In this method it is a semimetal, whose few free carriers depend on how the Fermi level is smeared. Their plasma energy comes out about 0.5 eV (0.6 across c and 0.1 along c), which is too rough to count as a value, and the plasmon gets none either.", "Up to 8 eV, the mean ε₂ of the transitions between bands has local peaks of 4.2 at 2.2 eV, 5.3 at 4.0 eV, 7.2 at 6.0 eV and 5.6 at 7.0 eV. It first reaches 1 at 1.53 eV.", "At 633 nm, depending on the polarisation, it reflects 26% across c and 21% along c, a contrast of 5 points.", "Between 0.5 and 5 eV, a small sphere of it in water absorbs with its most prominent peak at 4.09 eV, where its cross-section for each volume is 23 μm² per μm³ and ε is 3.9 + 4.5i for the polarisation that absorbs most. The sphere's plasmon needs ε₁ near −3.5 and a small ε₂.", "From 6.00 eV to 6.56 eV, ε₁ is negative for one polarisation and positive for another. But to count as hyperbolic it has to be larger in size than ε₂ in both, and no such range is 0.05 eV wide. Within that stretch it comes nearest at 6.32 eV, where ε is 4.5 + 5.8i across c and −2.3 + 6.4i along c.", "Correlation, which makes the electrons of a narrow d band heavier, is left out, so the real plasma energies are probably lower. r²SCAN misplaces the f levels of La, so the transitions from or to them are unreliable.", "The remaining notes are on the crystal's structure and ground state.", "The ground state's bands, in r²SCAN, touch or overlap only slightly, and that functional can close a real gap."]}, "run_times": {"this_property": ["r²SCAN single point with independent-particle optics (7 atoms, 800 k-points, 400-point k-mesh for the optics, 85 bands, k·p interpolation between the k-points): 58 s on 4 vCPUs (AMD EPYC)."]}}